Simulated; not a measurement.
{"formula": "Ti2ZnN", "space_group": "R-3m", "property": "plasma frequency and Fermi velocity", "method": {"name": "r²SCAN", "program": "The DFT code and BoltzTraP2 26.3.1", "known_error": "In our tests on 28 metals, its plasma frequencies missed the measured ones by 13% in the median and were mostly too high, most of all in the magnets Fe and FeSn, at 1.7 and 2.6 times the measured."}, "notes": ["BoltzTraP2 interpolated the bands from 438 irreducible k-points. The sums over the Fermi surface are at 300 K, without spin–orbit coupling. The plasma frequency is Drude's, unscreened. All electrons are taken to have one mean free path λ, which isn't calculated. Correlations that make electrons heavier are left out."], "values": {"plasma_frequency_eV": 3.85, "rms_fermi_velocity_1e5_m_per_s": 3.46, "resistivity_times_mean_free_path_1e-16_ohm_m2": 12.6, "lowest_plasma_frequency_eV": 3.6, "highest_plasma_frequency_eV": 3.97, "resistivity_times_mean_free_path_along_best_axis_1e-16_ohm_m2": 11.5, "resistivity_times_mean_free_path_along_worst_axis_1e-16_ohm_m2": 15.3}, "structure": {"cell": {"a": 2.995, "c": 19.947}, "sites": [["Ti", "6c", 0, 0, 0.2237], ["Zn", "3a", 0, 0, 0], ["N", "3b", 0, 0, 0.5]], "relaxed_in": "r²SCAN", "starting_structure": "a calculated one from the Alexandria database"}, "ground_state": {"method": "r²SCAN", "program": "dft", "energy_above_hull_meV_per_atom": 41, "magnetic_order": "none"}, "notes_on_the_results": {"notes": ["The plasma frequency is 3.97 eV in the ab plane and 3.60 along c, with a root mean square of 3.85. On their own k-mesh, these sums have 0.61 states per eV and atom at the Fermi level.", "The resistivity times λ is 11.5 × 10⁻¹⁶ Ω m² in the ab plane and 15.3 along c, with a harmonic mean of 12.6.", "The remaining notes are on the crystal's structure and ground state.", "The crystal lies 41 meV per atom above another structure of this formula, one from the Materials Project in space group Cmcm."]}, "run_times": {"this_property": ["r²SCAN single point with band energies, 3 runs (4 atoms, 1,024 k-points): from 8 s (bands at 169 k-points) to 13 s (bands at 320 k-points) on 4 vCPUs (AMD EPYC), summing to 31 s.", "BoltzTraP2, band interpolation and Boltzmann transport, 2 runs (4 atoms, 3 bands): 3 s (169 irreducible k-points) and 4 s (438 irreducible k-points) on 4 vCPUs (AMD EPYC).", "Together these used 2.5 vCPU-minutes."]}}